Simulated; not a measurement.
{"formula": "C18H20N4O8", "space_group": "P-1", "property": "refractive index and optical absorption", "method": {"name": "r²SCAN+rVV10 by independent particles, moved to HSE06's gap, without excitons, local fields, phonons or spin–orbit coupling", "program": "dft", "known_error": "In our tests on three crystals of molecules or rare-gas atoms the refractive index was 6 to 9% too high, partly because their relaxed cells are denser than the measured ones."}, "notes": ["Local fields, which are strong in a molecule or a molecular ion, would lower the index most along its bonds, and can halve the birefringence, though they hardly changed a carbonate's.", "The onsets rest on HSE06's gap, which is too narrow in such crystals, and leave out excitons, which lower a real edge and so take back much of that error, or reverse it. In our two tests, that gap lay 0.3 and 0.4 eV above the measured edge of absorption.", "Coordinates of k are in the reciprocal axes of the conventional cell.", "The remaining notes are on the crystal's structure and ground state.", "In a crystal of molecules, the gap in r²SCAN+rVV10 was typically 35 to 45% narrower than by G₀W₀ in our tests."], "caution": "The crystal's structure or ground state is in some doubt; see the notes after the results.", "structure": {"cell": {"a": 6.817, "b": 7.168, "c": 9.855, "alpha": 92.35, "beta": 92.33, "gamma": 112.33}, "sites": [["C", "2i", -0.0239, 0.2596, 0.0071], ["C", "2i", 0.0683, 0.1153, 0.7601], ["C", "2i", 0.1354, 0.8893, 0.221], ["C", "2i", 0.1149, 0.6307, 0.6092], ["C", "2i", 0.1794, 0.8153, 0.0977], ["C", "2i", 0.203, 0.5006, 0.5275], ["C", "2i", 0.1771, 0.2619, 0.9858], ["C", "2i", 0.2268, 0.1926, 0.8633], ["C", "2i", 0.3084, 0.9608, 0.3315], ["H", "2i", -0.0574, 0.3136, 0.1039], ["H", "2i", 0.0334, 0.5485, 0.6953], ["H", "2i", 0.1058, 0.0622, 0.6638], ["H", "2i", 0.1889, 0.1561, 0.4231], ["H", "2i", 0.2414, 0.7729, 0.6465], ["H", "2i", 0.3368, 0.8185, 0.0836], ["H", "2i", 0.2899, 0.5816, 0.443], ["H", "2i", 0.3087, 0.4556, 0.5929], ["H", "2i", 0.385, 0.1995, 0.8467], ["H", "2i", 0.402, 0.122, 0.5115], ["O", "2i", 0.0332, 0.3193, 0.4739], ["O", "2i", 0.2993, 0.4144, 0.2004], ["O", "2i", 0.4505, 0.8919, 0.3317], ["O", "2i", 0.4899, 0.6822, 0.9159], ["N", "2i", 0.3016, 0.0954, 0.4265], ["N", "2i", 0.3401, 0.3372, 0.0977]], "relaxed_in": "r²SCAN+rVV10", "starting_structure": "a measured one from the Crystallography Open Database"}, "values": {"refractive_index_at_long_wavelengths": 1.75, "electronic_permittivity": 3.07, "refractive_index_at_589_nm": 1.8, "refractive_index_at_589_nm_by_polarisation": {"at 35° from b": 1.52, "at 36° from a": 1.89, "at 45° from c": 1.97}, "birefringence_at_long_wavelengths": 0.384, "birefringence_at_589_nm": 0.449, "abbe_number": 19, "onset_of_direct_absorption_at_1_per_μm_eV": 3.72, "onset_above_band_gap_eV": 0.52, "onset_of_direct_absorption_at_10_per_μm_eV": 4.01, "direct_absorption_at_589_nm_per_μm": 0, "efficiency_of_an_ideal_solar_cell_0.5_μm_thick_by_direct_absorption_percent": 1.1}, "ground_state": {"method": "r²SCAN+rVV10", "program": "dft", "energy_above_hull_meV_per_atom": 334, "magnetic_order": "none"}, "notes_on_the_results": {"notes": ["Every transition is moved up by 1.18 eV, which makes the least direct gap 3.23 eV, as in HSE06. The band gap in HSE06 is 3.20 eV, and without phonons nothing is absorbed between the two.", "The transition across r²SCAN+rVV10's least direct gap, at a point near k = (0.37, 0.12, 0.06), is forbidden or nearly so: its Kane energy 2|p|²/m is under 0.01 eV. The first transition at that point whose mean Kane energy is 1 eV or more lies 3.00 eV higher.", "Direct absorption that is under 1 per μm, but can still matter in a thick piece, begins at the least direct gap of 3.23 eV.", "Some polarisation reaches 1 per μm at 3.37 eV, and at 4.02 eV all of them do, a spread of 0.65 eV. The first polarisation lies at 41° from c and the last at 43° from c, 80° apart. In between, the strongest absorption falls back to 0.55 per μm, at 3.52 eV.", "Up to 10 eV, the mean ε₂, smoothed by 0.1 eV, has peaks of 2.6 at 4.5 eV, 3.1 at 6.7 eV and 1.4 at 8.5 eV.", "The remaining notes are on the crystal's structure and ground state.", "The crystal's relaxation moved far from the starting structure.", "Its volume ends 6% smaller than in the measured structure from which it began. The calculation leaves out thermal and zero-point expansion."]}, "run_times": {"this_property": ["HSE06 single point with band energies (50 atoms, 24 k-points, bands at 6 k-points): 25 s on 32 vCPUs (AMD EPYC).", "r²SCAN+rVV10 single point with independent-particle optics (50 atoms, 48 k-points, 194 bands, k·p interpolation between the k-points): 51 s on 16 vCPUs (AMD EPYC).", "r²SCAN+rVV10 single point with independent-particle optics (50 atoms, 48 k-points, 1 k-point for the optics, 64 empty bands): 29 s on 16 vCPUs (AMD EPYC).", "Together these used 35 vCPU-minutes."]}}